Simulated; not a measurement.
{"step": "Mo(HI)NI2* → MoNI2* + HI*", "face": "β-Mo₂N(001)", "about": "Part of a network of reactions for the thermal atomic layer deposition of Mo2N on itself. The slab was cut from the crystal at rev-vdW-DF2's lattice (a = 4.244, c = 7.987 Å), and is 10.3 Å thick, with its lowest 67% of atoms held and Mo and N outermost. In rev-vdW-DF2 it had the lowest surface energy of 12 endings with the film's own formula, of 8 low-index faces that aren't polar, each in its smallest cell. In rev-vdW-DF2's tests of this slab with Cl, CO and an adatom, a finer k-mesh than the energies' moved an energy of adsorption by up to 0.03 eV (1.3%), a wider cell (where the site was the same) by 0.01 eV (0.4%), and more held layers by 0.01 eV (0.6%), where the percentages are of those energies' mean size. In rev-vdW-DF2 3.5% of the bulk crystal's phonon modes are imaginary, down to 125i cm⁻¹, so it may distort, though this slab didn't. By that functional's static energies this ending would take up more N wherever the film is stable, so a lone fragment here binds to a face that would probably be partly covered. Vibrations are taken on a rigid slab, so by the reduced mass the stretch of a bond to one of its N, other than H's, can be a quarter or more too low. The film is taken to be this form of the crystal, though it may grow in another, or be amorphous.", "method": "Plane-wave PAW DFT in our DFT code. rev-vdW-DF2 made the structures and vibrations, from starts that learned potentials proposed, and r²SCAN+rVV10, optB88-vdW and RPBE are single points on those structures. optB88-vdW is close kin to rev-vdW-DF2, so their agreement shows little, and RPBE has no dispersion, so it binds large fragments too weakly. A star marks what is adsorbed. Each fragment is alone in its cell on a clean face, where a film that grows is crowded and rough. Energies are electronic, with no zero-point energy unless they say so. The slab is Mo72N36, with its lowest 72 atoms held, in a cell of 1.08 nm² by 27.5 Å, with a dipole correction. Its k-mesh is 2×2 shifted for structures and 3×3 shifted for energies, which are extrapolated from a Gaussian smearing of 0.2 eV. Each energy had a search for lower electronic states. rev-vdW-DF2's also tested for a magnet, and the other methods have spin only where it found one. Wavenumbers are with the slab held still, so by the reduced mass the stretch of a bond to one of its atoms is too low, by up to about half where that atom is much the lighter. Reactants and products are each at their lowest found, and apart, from runs that aren't among those timed here. Atoms count as bonded within 1.22 times the sum of their covalent radii plus 0.1 Å, and hollows of different stacking aren't told apart.", "search": "The learned potential PET-MAD began 18 scans and 40 guesses with the bonds half made, and refined the lowest, which it also tried at 24 other places. Another learned potential climbed from 32 copies of the lowest tops. DFT tried 3 of the lowest paths, and a lower one may exist. Moves between sites and conformers are taken to be faster than the step. One calculator jumped between all these structures, which is the likely cause of any warning on its trajectory's energy.", "known_errors": ["Against 15 barriers of small molecules on Ru, Rh, Ir and NiAl, derived from measurements (three are those of functionals that match molecular beams, one of them RPBE), the mean absolute error was 0.41 eV (46% of the mean size) in rev-vdW-DF2, 0.50 (55%) in r²SCAN+rVV10, 0.35 (39%) in optB88-vdW and 0.16 (18%) in RPBE. On average rev-vdW-DF2 put the 7 from the gas 0.56 eV (77%) too low, the 5 splittings on the surface 0.29 eV (31%) too low and the 3 recombinations 0.28 eV (22%) too high. In rev-vdW-DF2, 29 differences between them of over 0.2 eV (0.87 on average) were 58% off, and 86% had the right sign. So rev-vdW-DF2 missed our pass mark (0.2 eV and 25%, with differences under 50% off and 85% right in sign). RPBE met it. Trends between faces are barely tested. No measured case had a halogen, a precursor or a large ligand, or was on Mo or a silicide.", "In all 26 whole reactions that were checked against tabulated enthalpies (of metal halides, carbonyls and RuO₄), all four methods put the way from the gaseous precursor to the film too far uphill, by a mean 1.6 to 1.9 eV a molecule (47% to 57% of the mean size). Their spread doesn't show this error, and how it's shared among the steps is unknown.", "A random 162 steps were searched again on PET-MAD alone, about three times as hard and from another seed. In rev-vdW-DF2 its top was over 0.1 eV lower (about 14% of a typical barrier) in 24, and that much higher in 11. Only 10 of the lower ones were converged saddles that lead to the products, and those were at most 0.5 eV lower.", "As a test of the program alone, VASP made r²SCAN+rVV10 single points on the same structures for 1099 steps of smaller fragments without spin. Its barriers differed from our DFT code's by a mean 0.004 eV (0.6% of their mean size), and by at most 0.03."], "outcome": "On the lowest proposed path DFT couldn't converge this step's saddle, so the barrier is only an estimate, which may be too high or too low. The top is no stationary point: DFT relaxed it with its reacting coordinates held where PET-MAD's path was highest, and with springs on any other bond within the adsorbate that was about to part. ", "reaction_energy_eV": {"rev-vdW-DF2": -0.29, "r²SCAN+rVV10": -0.31, "optB88-vdW": -0.23, "RPBE": -0.27, "range": "0.08 eV, 29% of their mean size (0.08 eV without RPBE)", "signs": "agree"}, "in_rev-vdW-DF2": {"apart": {"Mo(HI)NI2*": "Mo to 3 Mo; I to 2 Mo (×2); I to 1 Mo; N to 2 Mo", "MoNI2*": "Mo to 4 Mo; I to 2 Mo (×2); N to 2 Mo", "HI*": "I to 2 Mo"}, "at_the_top": {"bonds_to_the_slab_Å": {"Mo1–Mo(s)": [2.37, 2.79], "I2–Mo(s)": [3.32, 3.37], "I4–Mo(s)": [2.99, 3.03], "I5–Mo(s)": [2.92], "N6–Mo(s)": [1.96, 2.17]}, "own_bonds_Å": {"Mo1–I2": 3.21, "I2–H3": 1.74, "Mo1–I4": 2.92, "Mo1–I5": 2.78, "Mo1–N6": 1.86}, "bader_charge_e": -1.27, "bader_charges_e": {"Mo1": 0.85, "I2": -0.04, "H3": -0.12, "I4": -0.42, "I5": -0.41, "N6": -1.12}, "work_function_eV": {"clean": 4.15, "with_it": 4.21}, "d_band_centre_of_the_bonded_atoms_when_clean_eV": -0.3, "largest_move_of_a_slab_atom_Å": 0.32, "wavenumbers_cm-1": "29i 8 37 47 51 54 75 89 103 134 167 195 270 278 312 411 705 1540"}}, "run_times": ["a search for a fragment's poses with the learned potential PET-MAD (114 atoms): 1,174 s on 16 vCPUs (Intel Xeon).", "a search for a step's saddles with the learned potential PET-MAD (114 atoms): 1,080 s on 16 vCPUs (AMD EPYC).", "rev-vdW-DF2 search for a saddle and its ends in our DFT code, with the learned potential PET-MAD choosing the steps, 2 runs (114 atoms): 742 to 6,155 s each on 16 vCPUs (AMD EPYC).", "rev-vdW-DF2 relaxation of a slab in our DFT code (108 atoms): 56 s on 16 vCPUs (AMD EPYC).", "rev-vdW-DF2 single point on a slab in our DFT code, with a search for lower electronic states, 3 runs (108 to 114 atoms): 31 to 1,487 s each on 16 vCPUs (AMD EPYC, Intel Xeon).", "r²SCAN+rVV10 single point on a slab in our DFT code, with a search for lower electronic states, 2 runs (108 to 114 atoms): 227 to 277 s each on 16 vCPUs (AMD EPYC).", "optB88-vdW single point on a slab in our DFT code, with a search for lower electronic states, 2 runs (108 to 114 atoms): 95 to 263 s each on 16 vCPUs (Intel Xeon).", "RPBE single point on a slab in our DFT code, with a search for lower electronic states, 2 runs (108 to 114 atoms): 103 to 122 s each on 16 vCPUs (AMD EPYC, Intel Xeon).", "searches for saddles and their ends with a learned potential, and not DFT (114 atoms): 24 s on one shared H100.", "rev-vdW-DF2 force constants of an adsorbate by finite differences in our DFT code (114 atoms): 980 s on 16 vCPUs (Intel Xeon)."]}